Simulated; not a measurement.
{"formula": "LiLa5Si4ON10", "space_group": "P1", "property": "spin–orbit splittings at the band edges", "method": {"name": "r²SCAN with spin–orbit coupling", "program": "dft", "known_error": "In our tests on 11 semiconductors with no atom heavier than tellurium, r²SCAN's split-off energies were typically 5% under the measured ones (in Carrier and Wei, arXiv:cond-mat/0403409), while its gaps are usually too narrow, and its spin splittings have had only one test against measurement (Sakano et al., arXiv:1205.3005)."}, "notes": ["The bands, and so the gap, were made self-consistent with spin–orbit coupling, with no atom moved.", "Coordinates of k are in the reciprocal axes of the conventional cell.", "The remaining notes are on the crystal's structure and ground state.", "The gap in r²SCAN is typically 20 to 30% too narrow, by our tests."], "structure": {"cell": {"a": 5.748, "b": 6.537, "c": 8.35, "alpha": 103.19, "beta": 107.42, "gamma": 94.63}, "sites": [["Li", "1a", -0.0368, 0.0009, -0.0231], ["La", "1a", 0.0023, 0.4881, 0.9977], ["La", "1a", 0.2199, 0.275, 0.3794], ["La", "1a", 0.4185, 0.1406, 0.8415], ["La", "1a", 0.5939, 0.8395, 0.1728], ["La", "1a", 0.7877, 0.7246, 0.6337], ["Si", "1a", 0.1281, 0.7864, 0.4167], ["Si", "1a", 0.3345, 0.6398, 0.7683], ["Si", "1a", 0.6804, 0.3527, 0.2504], ["Si", "1a", 0.8848, 0.2034, 0.6024], ["O", "1a", 0.2486, 0.8662, 0.281], ["N", "1a", -0.0033, 0.9939, 0.4965], ["N", "1a", 0.1473, 0.3966, 0.7079], ["N", "1a", 0.2082, 0.8168, 0.8945], ["N", "1a", 0.3344, 0.7055, 0.5751], ["N", "1a", 0.382, 0.3751, 0.1424], ["N", "1a", 0.6408, 0.6447, 0.8799], ["N", "1a", 0.6777, 0.2955, 0.4461], ["N", "1a", 0.791, 0.1266, 0.7582], ["N", "1a", 0.7939, 0.1624, 0.1266], ["N", "1a", 0.8871, 0.5848, 0.2961]], "relaxed_in": "r²SCAN", "starting_structure": "a calculated one from the Materials Project"}, "values": {"r²SCAN_gap_without_the_coupling_eV": 2.73, "r²SCAN_gap_with_the_coupling_eV": 2.73, "valence_top_at": "near k = (0.35, −0.27, 0.38)", "conduction_bottom_at": "near k = (−0.36, 0.19, 0.31)", "valence_spin_splitting_meV": 6, "conduction_spin_splitting_meV": 2}, "ground_state": {"method": "r²SCAN", "program": "dft", "energy_above_hull_meV_per_atom": 0, "magnetic_order": "none"}, "notes_on_the_results": {"notes": ["Without the coupling, neither edge is a threefold level that lies clear of the other bands, so no split-off energy is given.", "Spins at the valence edge: the band's two branches lie 6.0 meV apart. The edge is a valley away from the k-points at which time reversal makes them meet, so it has no linear coefficient.", "Spins at the conduction edge: the band's two branches lie 2.0 meV apart. The edge is a valley away from the k-points at which time reversal makes them meet, so it has no linear coefficient."]}, "run_times": {"this_property": ["r²SCAN+SOC single point with band energies (21 atoms, 45 k-points, with a search for the band edges over many further k-points): 3.4 min on 16 vCPUs (Intel Xeon)."]}}